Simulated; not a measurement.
{"formula": "Y2Ir2Si", "space_group": "C2/c", "property": "relaxed structure and formation energy", "method": {"name": "r²SCAN", "program": "dft", "known_error": "On alloys and other crystals with few anions or none in our tests, it missed measured formation enthalpies by 0.05 eV per atom and volumes by 1.5% on average. Its competing phases and elements may have used any of our builds. Put on one zero, their energies agreed within 0.13 meV per atom in nine of ten, but about one magnetic run in fifty ended in another state."}, "notes": ["A learned potential took the relaxation's first steps, and DFT finished it. No distortion of lower symmetry was looked for, except any that an order of spins or orbitals brings, so the crystal may be unstable against one.", "The values with spin–orbit coupling rest on a further run, with no atom moved. All the others leave it out.", "The hull is built from a list of measured and predicted phases of these elements, in the same method. Most of those were relaxed by a learned potential and then loosely by DFT, which in a few left the potential's cell as it was.", "In our tests the cohesive energies of 22 transition metals missed by 0.4 eV per atom on average, and a compound carries its elements' errors in proportion.", "The states at the Fermi level are averaged over about 0.1 eV.", "The formation energy is relative to hcp Y (ferromagnetic in r²SCAN, unlike the real metal; the moments lower that metal by about 40 meV per Y atom), fcc Ir and diamond Si.", "Our list of phases has no other structure of this formula, so none was compared."], "structure": {"cell": {"a": 9.753, "b": 5.489, "c": 7.534, "beta": 102.06}, "sites": [["Y", "8f", 0.1496, 0.1364, 0.1494], ["Ir", "8f", 0.1286, 0.3647, 0.5049], ["Si", "4e", 0, 0.6097, 0.25]], "relaxed_in": "r²SCAN", "before_relaxation": {"source": "a calculated one from the Alexandria database", "space_group": "C2/c", "cell": {"a": 9.803, "b": 5.533, "c": 7.531, "beta": 101.95}, "sites": [["Y", "8f", 0.1489, 0.1349, 0.1492], ["Ir", "8f", 0.1295, 0.3672, 0.5032], ["Si", "4e", 0, 0.6159, 0.25]]}}, "values": {"formation_energy_eV_per_atom": -1.036, "energy_above_hull_meV_per_atom": 23, "cohesive_energy_eV_per_atom": 6.47, "band_gap_eV": 0.0, "states_at_fermi_level_per_eV_per_atom": 0.68, "unenhanced_sommerfeld_coefficient_mJ_per_K2_per_mol_of_atoms": 1.59, "density_g_per_cm3": 9.94, "volume_Å3_per_atom": 19.72, "magnetic_order": "none", "formation_energy_with_spin_orbit_eV_per_atom": -1.027, "band_gap_with_spin_orbit_eV": 0.0, "states_at_fermi_level_with_spin_orbit_per_eV_per_atom": 0.61, "dimensions_of_bonding": 3, "is_polar": false, "nearest_neighbours_Å": {"Ir–Si": 2.44, "Y–Ir": 2.94}, "neighbours": {"Y": "6 Ir at 2.94 to 3.05 Å, 4 Si at 3.15 to 3.39 Å and 5 Y at 3.51 to 3.62 Å", "Ir": "2 Si at 2.44 and 2.46 Å, 2 Ir at 2.70 and 2.90 Å and 6 Y at 2.94 to 3.05 Å", "Si": "4 Ir (2 at 2.44 and 2 at 2.46 Å) and 8 Y at 3.15 to 3.39 Å [distorted icosahedron]"}, "shortest_distances_of_other_pairs_Å": {"Si–Si": 3.96}, "lowest_mixture_of_other_formulas": [{"formula": "Y3Ir3Si2", "space_group": "Pnma", "share_of_atoms": 0.8, "formation_energy_eV_per_atom": -1.108, "structure_is_from": "Alexandria"}, {"formula": "Y4Ir3", "space_group": "R-3m", "share_of_atoms": 0.14, "formation_energy_eV_per_atom": -0.859, "structure_is_from": "Alexandria"}, {"formula": "YIr2", "space_group": "Fd-3m", "share_of_atoms": 0.06, "formation_energy_eV_per_atom": -0.872, "structure_is_from": "the Materials Project"}], "energy_above_that_mixture_meV_per_atom": 23}, "notes_on_the_results": {"notes": ["The relaxed crystal is itself among the listed phases, one from Alexandria.", "No lower state came from starting with parallel or opposed spins."]}, "run_times": {"relaxation_and_ground_state": ["The learned potential PET-MAD, first guess at the structure, which DFT may not use (10 atoms): 13 s on 4 vCPUs (AMD EPYC).", "r²SCAN single point, 11 runs: from 10 s (10 atoms, 192 k-points, light settings) to 50 s (20 atoms, 96 k-points, spin-polarised, light settings) on 4 vCPUs, summing to 5.1 min.", "r²SCAN relaxation (10 atoms, 200 k-points, 6 steps): 17 s on 4 vCPUs (AMD EPYC 9R45).", "r²SCAN single point with band energies (10 atoms, 240 k-points, bands at 320 k-points): 25 s on 4 vCPUs (AMD EPYC).", "r²SCAN single point with density of states (10 atoms, 108 k-points, 864-point k-mesh for the density of states): 17 s on 4 vCPUs (AMD EPYC).", "r²SCAN+SOC single point with density of states (10 atoms, 108 k-points, 864-point k-mesh for the density of states): 4 s on one H100 GPU.", "Together these used 25 vCPU-minutes and 4 s of an H100."]}}